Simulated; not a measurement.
{"conductor": "Mo (bcc)", "boundary": "Σ13 (431)[-111] symmetric tilt boundary", "disorientation_deg": 27.8, "guest": "B", "series": ["The resistance that guests add to the Σ13 (431)[-111] symmetric tilt boundary of Mo (bcc)", "The resistance that B adds to conductors' grain boundaries"], "method": "Landauer transmission at zero bias between two semi-infinite perfect crystals, from plane-wave PAW DFT in our DFT code, in r²SCAN, PBEsol and LAK (the meta-GGA of Lebeda, Aschebrock and Kümmel), all on one structure. The junction's potential comes from a slab of 79 atoms, with about 15 Å or more of each crystal, k-points that span 38 Å or more, a Gaussian smearing of 0.1 eV and no search for lower electronic states. Each crystal's potential comes from a bulk run of its own. The plane waves fade out smoothly around 450 eV in r²SCAN, 300 eV in PBEsol and 570 eV in LAK. The conductance per area, G, is averaged over the electrons' energies at 300 K, with the atoms at rest, and is summed over 988 inequivalent k-points in r²SCAN, which the program refined. With G₁ and G₂ the perfect crystals' ballistic conductances, the specific resistance is 1/G − (1/G₁ + 1/G₂)/2, a formula that takes the arriving electrons' directions to be randomised. 1 fΩ m² is 10⁻¹⁵ Ω m². Those sizes and methods are of the cell with 3.95 guests per nm². The clean boundary has the same cutoffs, in its own repeat.", "structure_found_by": "The clean boundary is flat, ordered and at 0 K. 2,399 trials on interatomic potentials, ranked by the learned potential PET-MAD, proposed its forms. r²SCAN relaxed the best in a periodic bicrystal, whose boundaries are about 13 Å apart, and this is the lowest that ended soundly, or the simplest that ties with it. It was then set between two perfect crystals at r²SCAN's lattice, which were held at the offset of that bicrystal's grains, and r²SCAN relaxed the 19 Å between them again, in a slab with about 7 Å or more of each. At 0.99 guests per nm², a learned potential proposed the guest's sites, r²SCAN relaxed 6 of them, and the lowest sound one was taken. Each denser cell starts from that site in a smaller repeat, with no new search, so it needn't be the lowest form at its coverage, and whether it would form wasn't calculated. Every cell was relaxed as a bicrystal with guests at one of its two boundaries, whose grains could part and slide, and then between perfect crystals as the clean one was. The guests are an ordered array, and not a random one. The dilute guest had no moment over 0.1 μB, so no cell has spin.", "tests": "On 15 ordered grain boundaries in 11 conductors, 25 Å of each crystal in the slab changed the resistance by at most 0.5%. Relaxing a region about 10 Å thicker around each of those boundaries changed its resistance by at most 2%. As a second code, SIESTA with TBtrans repeated 200 of our smaller ordered boundaries in PBEsol, on the same structures and by the same formula. Of those, 95 had a guest, and 183 were drawn at random. It gave no result on 2 more. Our DFT code's whole resistance differed from SIESTA's by a median 1.3%, and by at most 20%. In seven null tests, in which the guest was the host's own atom in a shaken supercell, the resistance came within 1.5% of the clean boundary's, and our margin for a real change is twice that. Without the refined run, what the guests add in the main method moved by a median 0.2% of the clean boundary's resistance, and by at most 3%, in 51 cells of 19 cases. A null test at copper's coherent twin was then 3.6% off, so without that run the margin is 7% at a boundary that reflects under a tenth.", "lab_check": "We found no usable measurement of what a known amount of an impurity adds to a boundary's resistance. On elemental metals' clean boundaries this method missed its lab check, as in earlier studies, since real polycrystals resisted up to several times as much.", "the_dilute_site": {"about": "In r²SCAN, PBEsol and RPBE, on r²SCAN's structures, scaled to each method's lattice, at a fixed length and at 0 K. A negative energy favours the boundary over the guest's lowest site in the bulk. In 20 tests, twice the area moved such an energy by about 0.04 eV on average (3 to 6% of the mean size), and by 0.2 eV at most. The lab check above isn't of these energies.", "sort": "an added atom", "distance_from_the_boundary's_plane_A": 0.6, "segregation_energy_eV": {"r²SCAN": -2.6, "PBEsol": -2.59, "RPBE": -2.35}}, "by_coverage": [{"guests_per_nm2": 0.99, "guests'_spacing_along_their_rows_and_between_those_A": [10.3, 9.8], "doubts": ["Some of these results are doubtful; see the notes after them."], "results": {"r²SCAN": {"specific_resistance_fOhm_m2": 0.802, "conductance_per_fOhm_m2": 0.6075, "perfect_crystal's_ballistic_conductance_per_fOhm_m2": 1.19, "percent_of_channels_reflected": 48.7, "program's_estimate_of_the_k_sum's_error_in_the_conductance_percent": 0.9}, "PBEsol": {"specific_resistance_fOhm_m2": 0.771, "conductance_per_fOhm_m2": 0.6305, "perfect_crystal's_ballistic_conductance_per_fOhm_m2": 1.23, "percent_of_channels_reflected": 48.6, "program's_estimate_of_the_k_sum's_error_in_the_conductance_percent": 0.9}, "LAK": {"specific_resistance_fOhm_m2": 0.844, "conductance_per_fOhm_m2": 0.581, "perfect_crystal's_ballistic_conductance_per_fOhm_m2": 1.14, "percent_of_channels_reflected": 49.1, "program's_estimate_of_the_k_sum's_error_in_the_conductance_percent": 0.8}}, "clean_boundary's_specific_resistance_fOhm_m2": {"r²SCAN": 0.811, "PBEsol": 0.77, "LAK": 0.863}, "added_resistance_fOhm_m2": {"r²SCAN": -0.008, "PBEsol": 0.001, "LAK": -0.018}, "added_as_percent_of_the_clean": {"r²SCAN": -1, "PBEsol": 0, "LAK": -2}, "agreement": "The change is within our margin of 3% in every method.", "in_r²SCAN": {"guest's_neighbours_within_1.25_times_its_shortest_bonds_A": {"Mo": [2.2, 2.25, 2.29, 2.35, 2.36, 2.37, 2.37]}, "widening_over_the_clean_boundary_A": 0.04, "grains'_slide_from_the_start_A": 0.19, "largest_change_in_a_distance_under_3.5_A_from_the_start_A": 0.09, "guest's_Bader_charge_e": -1.02}, "notes_on_the_results": {"doubts": ["In r²SCAN and PBEsol and LAK this cell or the clean one lacks the second, refined self-consistent run, so their difference is less sure.", "In the transmission's longer slab r²SCAN leaves a force of 0.12 eV/Å on a relaxed atom."]}}, {"guests_per_nm2": 3.95, "guests'_spacing_along_their_rows_and_between_those_A": [2.7, 9.3], "doubts": ["Some of these results are doubtful; see the notes after them."], "results": {"r²SCAN": {"specific_resistance_fOhm_m2": 0.777, "conductance_per_fOhm_m2": 0.6162, "perfect_crystal's_ballistic_conductance_per_fOhm_m2": 1.18, "percent_of_channels_reflected": 47.9, "program's_estimate_of_the_k_sum's_error_in_the_conductance_percent": 0.8}, "PBEsol": {"specific_resistance_fOhm_m2": 0.75, "conductance_per_fOhm_m2": 0.6384, "perfect_crystal's_ballistic_conductance_per_fOhm_m2": 1.22, "percent_of_channels_reflected": 47.9, "program's_estimate_of_the_k_sum's_error_in_the_conductance_percent": 0.7}, "LAK": {"specific_resistance_fOhm_m2": 0.818, "conductance_per_fOhm_m2": 0.5893, "perfect_crystal's_ballistic_conductance_per_fOhm_m2": 1.14, "percent_of_channels_reflected": 48.2, "program's_estimate_of_the_k_sum's_error_in_the_conductance_percent": 0.7}}, "clean_boundary's_specific_resistance_fOhm_m2": {"r²SCAN": 0.811, "PBEsol": 0.77, "LAK": 0.863}, "added_resistance_fOhm_m2": {"r²SCAN": -0.033, "PBEsol": -0.021, "LAK": -0.045}, "added_as_percent_of_the_clean": {"r²SCAN": -4, "PBEsol": -3, "LAK": -5}, "agreement": "The change is within our margin of 3% in some of the methods.", "in_r²SCAN": {"guest's_neighbours_within_1.25_times_its_shortest_bonds_A": {"Mo": [2.27, 2.3, 2.31, 2.33, 2.36, 2.43, 2.45], "B": [2.73, 2.73]}, "widening_over_the_clean_boundary_A": 0.16, "grains'_slide_from_the_start_A": 0.47, "largest_change_in_a_distance_under_3.5_A_from_the_start_A": 0.31, "guest's_Bader_charge_e": -0.88}, "notes_on_the_results": {"doubts": ["From its start at the searched site the grains slid by 0.5 Å, and neighbours' distances changed by up to 0.3 Å. So the boundary has changed its form, and the added resistance includes that.", "In r²SCAN and PBEsol and LAK this cell or the clean one lacks the second, refined self-consistent run, so their difference is less sure.", "In the transmission's longer slab r²SCAN leaves a force of 0.12 eV/Å on a relaxed atom."]}}], "the_boundary": {"about": "In r²SCAN, for the clean boundary in the periodic bicrystal. A bond joins atoms within 3.8 Å. An atom is disturbed if its neighbours lie, as a root mean square, over a tenth of the shortest bond from their places in either grain.", "lattice_constants_A": [3.151, 3.151, 3.151], "energy_J_m2": 1.931, "excess_volume_A3_per_A2": 0.25, "repeat's_area_A2": 25.3, "the_boundary's_plane_is": "a glide plane", "disturbed_atoms_per_nm2": 31.6, "net_bonds_missing_per_nm2": 7.9, "shortest_distances_A": {"bicrystal": {"Mo–Mo": 2.49}, "bulk": {"Mo–Mo": 2.73}}}, "structure_at_3.95_guests_per_nm2": {"guest's_place_among_the_atoms_between_counted_from_0": 15, "repeat_in_the_plane_A": [[2.7287, 0.0, 0.0], [0.9096, 9.2756, 0.0]], "lower_crystal": {"fills_the_heights_below_A": 3.216, "vectors_A": [[2.7287, 0.0, 0.0], [0.9096, 9.2756, 0.0], [-0.9096, 2.4973, 0.6179]], "atoms_A": [["Mo", 1.602, 8.221, 6.615]]}, "atoms_between_A": [["Mo", 1.607, 5.007, 3.53], ["Mo", 3.415, 7.499, 4.145], ["Mo", 1.599, 0.719, 4.751], ["Mo", 0.685, 3.223, 5.379], ["Mo", 2.504, 5.717, 6.005], ["Mo", 1.597, 8.206, 6.618], ["Mo", 2.52, 1.436, 7.211], ["Mo", 1.597, 3.95, 7.857], ["Mo", 0.68, 6.422, 8.503], ["Mo", 2.491, 8.911, 9.063], ["Mo", 0.718, 2.167, 9.633], ["Mo", 2.558, 4.675, 10.394], ["Mo", 1.536, 7.087, 10.992], ["Mo", 2.492, 0.389, 11.45], ["Mo", 1.767, 2.879, 12.089], ["B", 0.97, 1.058, 13.252], ["Mo", 2.269, 8.006, 13.305], ["Mo", 3.103, 5.404, 13.467], ["Mo", 1.141, 2.962, 14.55], ["Mo", 2.248, 0.471, 15.107], ["Mo", 1.311, 7.183, 15.636], ["Mo", 2.158, 4.787, 16.229], ["Mo", 0.35, 2.26, 16.956], ["Mo", 2.202, 9.008, 17.524], ["Mo", 3.096, 6.522, 18.121], ["Mo", 1.256, 4.044, 18.742], ["Mo", 2.184, 1.527, 19.384], ["Mo", 1.274, 8.303, 19.994], ["Mo", 2.182, 5.811, 20.605], ["Mo", 0.358, 3.32, 21.222], ["Mo", 1.284, 0.819, 21.845]], "upper_crystal": {"fills_the_heights_above_A": 22.152, "vectors_A": [[-2.7287, 0.0, 0.0], [-0.9096, -9.2756, 0.0], [0.9096, -2.4973, 0.6179]], "atoms_A": [["Mo", 1.278, 4.033, 18.753]]}}, "run_times": ["r²SCAN relaxation between two leads, in our DFT code (52 atoms): 11 s on one H200.", "r²SCAN relaxation of a bicrystal and its third vector, in our DFT code, 2 runs (160 to 161 atoms): 113 to 297 s each on 32 vCPUs (Intel Xeon).", "r²SCAN relaxation between two leads, in our DFT code (209 atoms): 32 s on one H100.", "r²SCAN transmission in our DFT code (313 atoms): 595 s on one H100.", "PBEsol transmission in our DFT code (313 atoms): 556 s on one H100.", "LAK transmission in our DFT code (313 atoms): 970 s on one H100.", "r²SCAN transmission in our DFT code, 2 runs (78 to 79 atoms): 1,173 to 1,476 s each on 32 vCPUs (AMD EPYC 9755, Intel Xeon).", "PBEsol transmission in our DFT code, 2 runs (78 to 79 atoms): 988 to 1,431 s each on 32 vCPUs (AMD EPYC 9755).", "LAK transmission in our DFT code, 2 runs (78 to 79 atoms): 1,971 to 1,999 s each on 32 vCPUs (AMD EPYC, AMD EPYC 9755).", "r²SCAN relaxation of a bicrystal and its third vector, in our DFT code, 2 runs (40 to 41 atoms): 51 to 284 s each on 16 vCPUs (Intel Xeon).", "r²SCAN relaxation between two leads, in our DFT code (53 atoms): 112 s on 32 vCPUs (AMD EPYC 9755)."]}